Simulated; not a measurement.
{"formula": "Zr3Ni6As5", "space_group": "Pmmn", "property": "relaxed structure and formation energy", "method": {"name": "r²SCAN", "program": "dft", "known_error": "On compounds other than oxides and halides in our tests, it missed measured formation enthalpies by 0.06 eV per atom and volumes by 1.6% on average. Its competing phases and elements may have used any of our builds. Put on one zero, their energies agreed within 0.13 meV per atom in nine of ten, but about one magnetic run in fifty ended in another state."}, "notes": ["A learned potential took the relaxation's first steps, and DFT finished it. No distortion of lower symmetry was looked for, except any that an order of spins or orbitals brings, so the crystal may be unstable against one.", "The hull is built from a list of measured and predicted phases of these elements, in the same method. Most of those were relaxed by a learned potential and then loosely by DFT, which in a few left the potential's cell as it was.", "In our tests the cohesive energies of 22 transition metals missed by 0.4 eV per atom on average, and a compound carries its elements' errors in proportion.", "The states at the Fermi level are averaged over about 0.1 eV.", "A label such as Zr1 counts that element's sites, in the structure's order.", "The formation energy is relative to ω-Zr (lower in r²SCAN than its usual form), ferromagnetic fcc Ni and black As (not its usual form).", "Our list of phases has no other structure of this formula, so none was compared."], "values": {"formation_energy_eV_per_atom": -0.747, "energy_above_hull_meV_per_atom": 23, "cohesive_energy_eV_per_atom": 4.99, "band_gap_eV": 0.0, "states_at_fermi_level_per_eV_per_atom": 0.49, "unenhanced_sommerfeld_coefficient_mJ_per_K2_per_mol_of_atoms": 1.15, "density_g_per_cm3": 8.17, "volume_Å3_per_atom": 14.52, "magnetic_order": "none", "dimensions_of_bonding": 3, "is_polar": false, "nearest_neighbours_Å": {"Ni–As": 2.27, "Zr–As": 2.78}, "neighbours": {"Zr1": "6 As (4 at 2.88 and 2 at 2.94 Å), 10 Ni at 2.99 to 3.13 Å and 2 Zr at 3.74 Å [ZrAs₆ trigonal prism; 1 more As at 3.81 Å]", "Zr2": "6 As (2 at 2.78, 2 at 2.87 and 2 at 2.89 Å), 7 Ni at 2.84 to 3.06 Å and 3 Zr (1 at 3.67 and 2 at 3.74 Å) [ZrAs₆ trigonal prism; 1 more As at 3.61 Å]", "Ni1": "4 As at 2.38 Å, 2 Ni at 2.43 Å and 4 Zr (2 at 2.84 and 2 at 3.13 Å)", "Ni2 and Ni3": "4 As at 2.33 to 2.39 Å, 4 Ni at 2.68 to 2.69 Å and 4 Zr at 2.99 to 3.09 Å [NiAs₄ tetrahedron, angles 103 to 112°]", "Ni4": "4 As (1 at 2.27 and 3 at 2.36 Å), 1 Ni at 2.43 Å and 4 Zr (2 at 2.96 and 2 at 3.06 Å)", "As1": "4 Ni (2 at 2.37 and 2 at 2.39 Å) and 4 Zr at 2.78 Å", "As2": "5 Ni (3 at 2.36 and 2 at 2.38 Å) and 3 Zr (2 at 2.87 and 1 at 2.94 Å)", "As3": "5 Ni at 2.27 to 2.37 Å and 4 Zr (2 at 2.88 and 2 at 2.89 Å)"}, "lowest_mixture_of_other_formulas": [{"formula": "Zr2Ni3As3", "space_group": "Pnma", "share_of_atoms": 0.729, "formation_energy_eV_per_atom": -0.861, "structure_is_from": "OQMD"}, {"formula": "ZrNi4As2", "space_group": "P4_2/mnm", "share_of_atoms": 0.224, "formation_energy_eV_per_atom": -0.571, "structure_is_from": "the Materials Project"}, {"formula": "Ni11As8", "space_group": "P4_12_12", "share_of_atoms": 0.047, "formation_energy_eV_per_atom": -0.309, "structure_is_from": "the Materials Project"}], "energy_above_that_mixture_meV_per_atom": 23}, "structure": {"origin_choice": 2, "cell": {"a": 3.742, "b": 11.521, "c": 9.43}, "sites": [["Zr", "2a", 0.25, 0.25, 0.2431], ["Zr", "4e", 0.25, 0.5909, 0.2536], ["Ni", "2b", 0.25, 0.75, 0.0235], ["Ni", "2b", 0.25, 0.75, 0.5103], ["Ni", "4e", 0.25, 0.083, 0.4993], ["Ni", "4e", 0.25, 0.57, 0.8886], ["As", "2a", 0.25, 0.25, 0.6466], ["As", "4e", 0.25, 0.1223, 0.9737], ["As", "4e", 0.25, 0.5823, 0.6488]], "relaxed_in": "r²SCAN", "before_relaxation": {"source": "a calculated one from the Alexandria database", "space_group": "Pmmn", "origin_choice": 2, "cell": {"a": 3.783, "b": 11.625, "c": 9.46}, "sites": [["Zr", "2a", 0.25, 0.25, 0.2431], ["Zr", "4e", 0.25, 0.5894, 0.2528], ["Ni", "2b", 0.25, 0.75, 0.0245], ["Ni", "2b", 0.25, 0.75, 0.5067], ["Ni", "4e", 0.25, 0.0841, 0.5001], ["Ni", "4e", 0.25, 0.5698, 0.8899], ["As", "2a", 0.25, 0.25, 0.6515], ["As", "4e", 0.25, 0.1228, 0.9732], ["As", "4e", 0.25, 0.5829, 0.6486]]}}, "notes_on_the_results": {"notes": ["Through its 6 As, Zr1 shares edges with 4 Zr and 10 Ni, and corners with 8 Zr (Zr–As–Zr 135 to 141°) and 10 Ni. Through its 6 As, Zr2 shares faces with 2 Zr, edges with 2 Zr and 8 Ni, and corners with 6 Zr (Zr–As–Zr 135 to 141°) and 12 Ni. Through its 4 As, each Ni shares edges with 4 to 5 Zr and 3 to 4 Ni, and corners with 3 to 8 Zr and 6 to 10 Ni (Ni–As–Ni 103 to 141°).", "No lower state came from starting with parallel or opposed spins."]}, "run_times": {"relaxation_and_ground_state": ["The learned potential PET-OMat, first guess at the structure, which DFT may not use (28 atoms): 10 s on 4 vCPUs (AMD EPYC).", "r²SCAN single point (28 atoms, 24 k-points, spin-polarised): 25 s on 4 vCPUs (AMD EPYC).", "r²SCAN single point, 16 runs: from 7 s (28 atoms, 84 k-points, light settings) to 41 s (56 atoms, 40 k-points, spin-polarised, light settings) on 16 vCPUs, summing to 5.1 min.", "r²SCAN relaxation (28 atoms, 96 k-points, 6 steps): 18 s on 16 vCPUs (AMD EPYC).", "r²SCAN single point with band energies (28 atoms, 126 k-points, bands at 117 k-points): 24 s on 16 vCPUs (AMD EPYC).", "Together these used 95 vCPU-minutes."]}}